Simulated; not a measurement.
{"formula": "Sr2CuO2I2", "space_group": "I4/mmm", "property": "orbital make-up of the electronic states", "method": {"name": "r²SCAN+U+rVV10 (U = 3 eV on Cu), with Löwdin's projections of the states", "program": "our DFT code", "known_error": "In our tests on eleven compounds of Cr to Ni, VASP's U, which acts on other orbitals than our DFT code's, gave the d states 1 to 9 points more of the valence edge, in one made the lowest empty state another band's, and moved the d states' centre up by up to 0.4 eV and the anion's p down by up to 0.6 in the five where those were compared, while another choice of orbitals often changes a share by 10 to 60% of itself."}, "notes": ["Our DFT code projects the states on free atoms' orbitals, made orthogonal by Löwdin's method, and our own script averages over energy, so counts and shares are approximate.", "A shell's centre is the mean energy of the middle 80% of its filled states, over all its element's atoms, and its marks are the means around their 10% and 90% points. Its count includes its share of the bonds, so a formally empty shell has one too.", "What a shell has below the lowest energy that is counted, as in the 2s bands of N, O and F, is left out, so its count can be short.", "Energies are from the valence-band top, and states are counted down to −12 eV. A shell may have gaps between its marks, so its centre is a mean and needn't be a level. Weight in a distant band can pull a mark far out, and the centre too.", "The U lowers the filled states of the shell that it acts on and raises the empty ones, so these figures depend on its size.", "The shares of the highest filled and the lowest empty state are means over any states that are degenerate with them. Those within 0.3 eV can differ, since a flatter band nearby can outweigh that state.", "The rest of the states lies in shells that aren't named, such as most elements' outer s, or in no orbital, as between the atoms. Most metals' empty p shells aren't projected on, so their neighbours' counts and shares take in part of that weight.", "The empty d shell of Sr is projected on for the shares, and not for the counts.", "The d shell of Sr is wide enough to take in part of the neighbours' states, so its weight in the filled states can be too high.", "These states are calculated without spin–orbit coupling, which would split I 5p.", "The remaining notes are on the crystal's structure and ground state.", "In our tests on ten oxides and oxychlorides of divalent Cu, the gap in r²SCAN with a U missed measured ones by 0.4 eV on average, and was from 1.0 too narrow to 0.4 too wide.", "With spin–orbit coupling a gap in r²SCAN+U+rVV10 is usually too narrow, so it needn't be nearer the real one than the gap without.", "r²SCAN+U+rVV10 can choose the wrong magnetic order, or give one to a crystal that really has none."], "caution": "The crystal's structure or ground state is in some doubt; see the notes after the results.", "structure": {"cell": {"a": 4.03, "c": 19.755}, "sites": [["Sr", "4e", 0, 0, 0.417], ["Cu", "2a", 0, 0, 0], ["O", "4c", 0, 0.5, 0], ["I", "4e", 0, 0, 0.1702]], "relaxed_in": "r²SCAN+U+rVV10 (U = 3 eV on Cu)", "starting_structure": "a calculated one from the Materials Project"}, "values": {"filled_shells": {"Cu 3d": {"electrons_per_atom": 9.3, "centre_eV": -3.67, "lower_mark_eV": -5.1, "upper_mark_eV": -1.5}, "O 2p": {"electrons_per_atom": 5.3, "centre_eV": -2.1, "lower_mark_eV": -4.7, "upper_mark_eV": -0.7}, "I 5p": {"electrons_per_atom": 5.6, "centre_eV": -1.25, "lower_mark_eV": -2.5, "upper_mark_eV": -0.3}}, "shares_within_0.3_eV_of_the_valence_band_top_percent": {"I 5p": 72, "O 2p": 18, "Sr 4d": 5, "Cu 3d": 4, "the rest": 2}, "shares_within_0.3_eV_of_the_conduction_band_bottom_percent": {"Cu 3d": 65, "O 2p": 18, "I 5p": 4, "Sr 4d": 2, "the rest": 13}, "shares_of_the_highest_filled_state_percent": {"I 5p": 88, "O 2p": 8, "Sr 4d": 2, "the rest": 1}, "shares_of_the_lowest_empty_state_percent": {"Cu 3d": 67, "O 2p": 12, "I 5p": 5, "Sr 4d": 2, "the rest": 14}}, "ground_state": {"method": "r²SCAN+U+rVV10", "program": "our DFT code", "energy_above_hull_meV_per_atom": 0, "magnetic_order": "antiferromagnetic"}, "notes_on_the_results": {"notes": ["The remaining notes are on the crystal's structure and ground state.", "The electrons with a U may settle in several states, and this is the lowest that a search found in this cell."]}, "run_times": {"this_property": ["Our DFT code, r²SCAN+U+rVV10 single point with density of states, 2 runs (14 atoms, 5×5×5 k-mesh, 10×10×10 k-mesh for the density of states, spin-polarised): 51 to 54 s each on 16 vCPUs (AMD EPYC).", "Of these, the runs added for the analysis of the shells (methods run: r²SCAN+U+rVV10) used 14 vCPU-minutes.", "Of these, the runs added for the analysis of the band edges (methods run: r²SCAN+U+rVV10) used 14 vCPU-minutes.", "A calculation may also rest on runs that weren't added for it."]}}